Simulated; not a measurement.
{"material": "amorphous SiO₂/largely crystalline HfO₂ with an oxide layer of 75% Sn and 25% C", "family": "dipole layers between amorphous silica and largely crystalline hafnia", "design": {"dopant": "C", "codopant": "Sn", "share": 75}, "added_cations_1e14_per_cm2": {"C": 1.81, "Sn": 5.44}, "method": "Learned potentials made this structure. NEP89 quenched the two films, and PET-MAD relaxed them, and then, with every mass set to 25 u, melted the middle of the stack at 5000 K, held it at 3200 K for 4.5 ps, cooled it to 1400 K in 9 ps and then to 100 K, and relaxed it. r²SCAN at 500 eV (PAW, Γ point, dipole correction) then relaxed it for up to 12 steps, towards 0.12 eV/Å. Atoms tagged 0 stayed where the potentials put them, and those tagged 2 moved as one body. The undoped stacks' and crystalline oxides' values were calculated beforehand in the DFT code, with the same PAW files. A threshold shift is the vacuum step of a blank, which is the same stack with a layer of HfO₂, less this stack's. In trials with C alone, no chain of bonds joined the silica to the hafnia in 12 of 16 cells. The shift of such a cell is that of two separate faces with the oxide between them, and not of a bonded gate stack. About half of the carbon was free CO₂.", "check_against_measurements": "This method missed its check: for six elements, differences between mean shifts were 0.32 V off, where 0.25 was allowed and predicting no change gives 0.44. That supports a large change's direction, and not its size. The other quantities are unchecked. No measured shift was compared for C. No measured shift was compared for Sn.", "limits": "There is no silicon channel, gate metal or fixed charge, and the layer was put at the interface by hand. The potentials have no explicit long-range electrostatics. PET-MAD's energies favour large dipoles more than r²SCAN's do, so it probably exaggerates differences between layers. The slab's free faces can set its gap. The melt's height is fixed by an assumed volume for each oxide, which the added thickness mostly repeats.", "note": "This is one small glass. Its step scatters from glass to glass by 0.6 to 1.2 V, depending on the layer, so only the mean of many is a prediction. A state's shares are as the DFT code divides it among the atoms, and another division would give other shares.", "zero_of_the_shifts": "The blank only adds HfO₂ to HfO₂, which should shift nothing, yet its vacuum step lies 0.26 ± 0.05 V from that of the stack with no layer, for an unknown cause. So the zero of these shifts is unsure by about that much, and those from the blank were mostly more negative than the measured ones. This layer's mean shift is negative from the blank and positive from the stack with no layer, so the calculation doesn't show which way it moves a threshold.", "threshold_shift_of_all_cells_V": {"mean": -0.036, "standard_error": 0.083, "cells": 109, "mean_from_the_stack_with_no_layer": 0.243}, "r2SCAN": {"vacuum_step_hafnia_less_silica_eV": -2.346, "slab_gap_eV": 0.59, "highest_filled_state_shares": {"Si": 0.03, "O": 0.96, "Hf": 0.0, "Sn": 0.01, "C": 0.0}, "lowest_empty_state_shares": {"Si": 0.02, "O": 0.51, "Hf": 0.01, "Sn": 0.43, "C": 0.03}, "threshold_shift_V": 0.324, "largest_force_left_eV_per_angstrom": 1.477, "dopants": {"C": {"effective_coordination_number": 1.99, "oxygen_bond_angstrom": 1.173, "share_of_its_oxygens_on_Si": 0.0, "share_of_its_oxygens_on_Hf": 0.0}, "Sn": {"effective_coordination_number": 4.6, "oxygen_bond_angstrom": 1.993, "share_of_its_oxygens_on_Si": 0.52, "share_of_its_oxygens_on_Hf": 0.48}}, "Si_O_Si_bridges": 39, "oxygens_on_one_Si": 19, "O_O_bonds": 0}, "structure_from_the_learned_potentials": {"cell_angstrom": [10.5, 10.5, 30.0], "elements": "Si O Si O Si O Si Si O O O Si O Si O O O Si O O O O Si O Si O O O O Si O O O O O O Si Si Si Si Si O O O O O Si O O O O O O O O O Si O O O Si Si O O O Si O Si O O Si Si O O Hf Hf O O Hf O Hf O O O O Hf Hf O Hf O Hf O O Hf O O O O O Hf O Hf O O O O Hf O O O O Hf O O Hf O O Hf Hf O O Hf O Hf Hf O Hf O O O Hf O O O Hf O O O O O O Hf Hf O O Sn O O O O Sn O O O C O O Sn Sn O Sn O C O O O O Sn", "tags": "010100001111110111111101100110010010111010000111100000100001010011010010121221122121122112221112211121211111221211112211122212121221221222121222111111111111111111111111", "positions_angstrom": [[3.743, 9.258, 7.477], [5.302, 3.452, 11.198], [0.996, 9.025, 6.635], [3.478, 1.729, 10.964], [5.669, 6.847, 7.643], [3.729, 0.395, 7.69], [1.188, 6.043, 6.316], [9.689, 3.949, 6.084], [6.327, 0.447, 10.95], [3.487, 7.408, 12.342], [6.79, 8.865, 16.223], [8.73, 0.923, 9.48], [2.11, 6.668, 9.69], [1.797, 5.339, 10.547], [6.398, 7.084, 9.068], [5.219, 7.944, 14.264], [5.63, 1.418, 13.838], [5.776, 7.694, 15.733], [0.401, 4.626, 10.071], [8.734, 9.886, 9.901], [5.987, 4.748, 13.401], [8.344, 0.25, 12.763], [3.985, 4.706, 6.437], [3.652, 6.464, 18.601], [5.154, 1.227, 15.345], [5.349, 4.508, 5.511], [6.988, 3.467, 7.345], [9.122, 1.852, 10.761], [3.948, 9.855, 12.866], [10.188, 5.199, 8.75], [9.614, 4.097, 7.712], [9.786, 2.356, 13.375], [8.946, 6.193, 9.034], [3.477, 3.138, 6.675], [1.478, 5.971, 12.011], [4.702, 2.614, 8.757], [6.536, 4.165, 11.974], [6.707, 10.05, 17.295], [4.077, 3.05, 10.224], [4.295, 1.884, 7.373], [3.241, 6.421, 17.023], [2.595, 9.152, 6.327], [4.532, 5.652, 7.687], [8.241, 4.316, 5.379], [0.747, 9.041, 8.246], [2.982, 4.254, 10.263], [1.865, 7.563, 12.295], [8.252, 7.579, 11.078], [1.253, 8.047, 13.691], [8.18, 1.117, 6.341], [0.695, 7.567, 5.968], [9.844, 1.242, 8.35], [0.072, 10.287, 6.147], [0.232, 5.026, 5.498], [1.401, 8.583, 11.026], [2.716, 5.594, 5.912], [6.854, 4.629, 6.193], [5.634, 1.477, 6.56], [7.288, 1.22, 8.751], [7.505, 2.948, 12.394], [9.772, 1.103, 6.699], [8.645, 1.79, 12.32], [5.046, 8.304, 7.14], [3.22, 8.6, 8.87], [7.169, 5.219, 10.903], [7.658, 6.53, 10.028], [6.85, 6.189, 6.703], [1.748, 8.254, 9.454], [0.929, 5.877, 7.927], [10.278, 2.436, 5.9], [4.663, 8.404, 12.816], [7.044, 1.832, 7.255], [1.673, 7.902, 20.568], [3.024, 3.139, 22.608], [2.307, 3.339, 20.421], [1.775, 6.631, 24.195], [5.878, 4.886, 24.619], [9.691, 8.588, 20.886], [3.192, 9.621, 17.108], [0.629, 4.882, 24.621], [1.776, 3.133, 24.195], [8.889, 3.818, 18.494], [8.273, 3.133, 22.609], [4.745, 1.494, 20.796], [5.967, 3.676, 17.744], [9.687, 8.381, 23.091], [7.025, 3.134, 24.195], [9.126, 5.375, 13.225], [0.706, 1.173, 17.439], [0.631, 8.382, 24.615], [4.438, 8.385, 23.09], [5.552, 10.135, 22.805], [1.621, 5.286, 20.446], [2.918, 3.307, 16.915], [1.149, 2.725, 15.987], [0.63, 1.384, 24.618], [8.272, 6.636, 22.608], [9.287, 1.422, 20.973], [4.474, 7.753, 16.717], [5.852, 4.51, 15.362], [3.072, 4.887, 24.567], [3.296, 6.592, 20.471], [0.301, 6.63, 22.805], [4.014, 5.197, 16.142], [7.603, 3.442, 15.541], [4.388, 8.295, 20.998], [4.954, 10.057, 20.16], [4.228, 10.465, 15.653], [0.303, 3.134, 22.804], [3.022, 10.133, 22.607], [6.521, 6.277, 15.842], [9.688, 4.882, 23.092], [0.994, 3.1, 18.67], [4.142, 4.696, 20.941], [1.474, 10.043, 20.492], [4.516, 2.697, 15.714], [8.322, 1.387, 24.566], [1.774, 10.132, 24.192], [8.605, 10.2, 20.118], [1.809, 1.45, 20.819], [5.301, 9.996, 18.148], [9.688, 1.384, 23.091], [5.88, 1.384, 24.62], [7.024, 6.634, 24.194], [5.462, 3.235, 19.703], [3.072, 8.384, 24.565], [0.034, 6.681, 20.445], [3.072, 1.385, 24.56], [2.192, 7.685, 16.638], [8.319, 4.885, 24.563], [4.438, 4.885, 23.091], [1.254, 10.022, 16.417], [8.323, 8.384, 24.567], [8.272, 10.135, 22.609], [8.476, 3.313, 20.468], [5.552, 3.134, 22.806], [3.023, 6.634, 22.608], [5.881, 8.386, 24.618], [10.192, 6.499, 18.575], [0.299, 10.133, 22.805], [3.563, 3.347, 18.872], [4.44, 1.384, 23.089], [7.026, 10.134, 24.196], [5.551, 6.636, 22.804], [6.811, 4.292, 20.599], [7.561, 9.421, 11.426], [1.979, 5.17, 17.216], [2.719, 1.279, 17.465], [8.435, 7.49, 13.871], [2.987, 9.784, 19.205], [0.078, 4.745, 17.778], [5.909, 8.376, 11.83], [2.203, 2.939, 13.288], [7.183, 1.969, 19.341], [1.83, 1.826, 13.259], [8.061, 10.187, 18.131], [1.515, 0.726, 13.259], [0.412, 8.189, 15.553], [9.708, 3.173, 15.113], [6.802, 9.592, 20.403], [4.862, 0.879, 12.083], [9.628, 4.9, 21.005], [8.77, 6.44, 13.526], [9.926, 4.933, 15.925], [0.149, 10.496, 19.084], [9.359, 1.788, 16.635], [6.49, 0.997, 16.418], [7.625, 2.596, 17.41]]}, "structure_after_r2SCAN": {"cell_angstrom": [10.5, 10.5, 30.0], "elements": "Si O Si O Si O Si Si O O O Si O Si O O O Si O O O O Si O Si O O O O Si O O O O O O Si Si Si Si Si O O O O O Si O O O O O O O O O Si O O O Si Si O O O Si O Si O O Si Si O O Hf Hf O O Hf O Hf O O O O Hf Hf O Hf O Hf O O Hf O O O O O Hf O Hf O O O O Hf O O O O Hf O O Hf O O Hf Hf O O Hf O Hf Hf O Hf O O O Hf O O O Hf O O O O O O Hf Hf O O Sn O O O O Sn O O O C O O Sn Sn O Sn O C O O O O Sn", "tags": "010100001111110111111101100110010010111010000111100000100001010011010010121221122121122112221112211121211111221211112211122212121221221222121222111111111111111111111111", "positions_angstrom": [[3.743, 9.258, 7.477], [5.257, 3.409, 11.153], [0.996, 9.025, 6.635], [3.281, 1.863, 10.892], [5.669, 6.847, 7.643], [3.729, 0.395, 7.69], [1.188, 6.043, 6.316], [9.689, 3.949, 6.084], [6.106, 0.404, 10.765], [3.316, 7.399, 12.604], [6.505, 8.986, 16.225], [8.719, 0.888, 9.448], [2.042, 6.726, 9.734], [1.746, 5.369, 10.539], [6.398, 7.084, 9.068], [5.38, 8.227, 14.045], [5.353, 1.542, 13.618], [5.544, 7.858, 15.58], [0.385, 4.61, 10.074], [8.667, 9.841, 9.849], [5.859, 4.844, 13.268], [8.064, 0.192, 12.672], [3.985, 4.706, 6.437], [3.272, 6.759, 18.323], [4.831, 1.403, 15.101], [5.349, 4.508, 5.511], [6.988, 3.467, 7.345], [9.043, 1.791, 10.764], [3.777, 9.86, 12.667], [10.188, 5.199, 8.75], [9.614, 4.097, 7.712], [9.641, 2.181, 13.387], [8.946, 6.193, 9.034], [3.477, 3.138, 6.675], [1.335, 6.035, 11.989], [4.702, 2.614, 8.757], [6.47, 4.165, 11.908], [6.357, 10.286, 17.131], [4.017, 3.121, 10.159], [4.295, 1.884, 7.373], [2.925, 6.598, 16.751], [2.595, 9.152, 6.327], [4.532, 5.652, 7.687], [8.241, 4.316, 5.379], [0.747, 9.041, 8.246], [2.997, 4.382, 10.242], [1.758, 7.606, 12.18], [8.123, 7.568, 11.151], [0.881, 8.207, 13.452], [8.18, 1.117, 6.341], [0.695, 7.567, 5.968], [9.844, 1.242, 8.35], [0.072, 10.287, 6.147], [0.232, 5.026, 5.498], [1.412, 8.692, 10.982], [2.716, 5.594, 5.912], [6.854, 4.629, 6.193], [5.634, 1.477, 6.56], [7.288, 1.22, 8.751], [7.456, 2.984, 12.408], [9.772, 1.103, 6.699], [8.485, 1.722, 12.282], [5.046, 8.304, 7.14], [3.22, 8.6, 8.87], [7.161, 5.171, 10.84], [7.645, 6.514, 10.019], [6.85, 6.189, 6.703], [1.734, 8.3, 9.414], [0.929, 5.877, 7.927], [10.278, 2.436, 5.9], [4.561, 8.452, 12.663], [7.044, 1.832, 7.255], [1.286, 8.165, 20.272], [2.617, 3.432, 22.333], [1.963, 3.624, 20.193], [1.368, 6.923, 23.92], [5.472, 5.178, 24.344], [9.293, 8.839, 20.632], [2.933, 9.92, 16.98], [0.222, 5.174, 24.346], [1.369, 3.426, 23.92], [8.531, 4.063, 18.238], [7.866, 3.425, 22.334], [4.348, 1.8, 20.548], [5.623, 3.891, 17.44], [9.28, 8.674, 22.816], [6.618, 3.426, 23.92], [8.927, 5.776, 13.184], [0.32, 1.491, 17.392], [0.224, 8.674, 24.34], [4.031, 8.678, 22.815], [5.146, 10.427, 22.53], [1.226, 5.552, 20.117], [2.587, 3.536, 16.617], [0.82, 2.939, 15.769], [0.224, 1.676, 24.343], [7.866, 6.929, 22.333], [8.905, 1.726, 20.699], [4.091, 7.925, 16.338], [5.589, 4.672, 15.21], [2.665, 5.179, 24.292], [2.914, 6.876, 20.21], [-0.106, 6.922, 22.53], [3.687, 5.367, 15.893], [7.341, 3.584, 15.358], [3.987, 8.572, 20.734], [4.614, 10.343, 19.992], [3.903, 10.638, 15.439], [-0.104, 3.426, 22.529], [2.615, 10.425, 22.332], [6.256, 6.432, 15.727], [9.281, 5.174, 22.817], [0.605, 3.316, 18.417], [3.736, 4.957, 20.64], [1.139, 10.312, 20.321], [4.177, 2.867, 15.447], [7.916, 1.679, 24.291], [1.367, 10.424, 23.917], [8.222, 10.471, 19.94], [1.402, 1.74, 20.537], [4.912, 10.234, 17.936], [9.281, 1.676, 22.816], [5.473, 1.676, 24.345], [6.617, 6.927, 23.919], [5.069, 3.526, 19.429], [2.666, 8.676, 24.29], [-0.36, 6.963, 20.159], [2.665, 1.678, 24.285], [1.807, 7.899, 16.413], [7.912, 5.177, 24.288], [4.031, 5.177, 22.816], [0.79, 10.243, 16.144], [7.916, 8.677, 24.292], [7.865, 10.428, 22.334], [8.066, 3.622, 20.226], [5.145, 3.426, 22.531], [2.616, 6.926, 22.333], [5.474, 8.679, 24.342], [9.808, 6.781, 18.264], [-0.108, 10.425, 22.53], [3.174, 3.555, 18.576], [4.033, 1.676, 22.814], [6.619, 10.426, 23.921], [5.145, 6.928, 22.528], [6.408, 4.615, 20.284], [7.333, 9.405, 11.237], [1.634, 5.398, 16.943], [2.336, 1.422, 17.167], [8.932, 7.731, 14.499], [2.65, 10.09, 19.027], [-0.279, 5.005, 17.539], [5.632, 8.344, 11.494], [1.836, 3.364, 13.068], [6.754, 2.236, 19.138], [1.746, 2.201, 13.145], [7.698, 10.534, 17.95], [1.724, 1.036, 13.27], [0.468, 8.632, 15.22], [9.399, 3.284, 14.941], [6.429, 9.782, 20.137], [4.661, 0.895, 11.88], [9.241, 5.192, 20.713], [8.91, 6.734, 13.829], [9.64, 5.109, 15.648], [-0.212, 10.713, 18.891], [9.046, 1.968, 16.51], [6.139, 1.175, 16.196], [7.284, 2.762, 17.221]]}, "run_times": ["melt and quench of 2 cells with the learned potential PET-MAD, 64 runs (168 atoms): 2,251 to 5,944 s each on 4 vCPUs (AMD EPYC, Intel Xeon).", "r²SCAN relaxation, 119 runs (168 atoms): 182 to 920 s each on 16 vCPUs (AMD EPYC, Intel Xeon).", "HSE06 single point, 4 runs (168 atoms): 528 to 928 s each on 16 vCPUs (AMD EPYC, Intel Xeon)."]}